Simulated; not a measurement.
{"formula": "Zn2TiO4", "space_group": "P4_322", "property": "barrier to an ion's migration", "of": {"ion": "Zn", "charge": 2, "mechanism": "vacancy", "path": "the easiest"}, "method": {"name": "r²SCAN in a supercell, on paths from nudged elastic bands in the learned potential PET-MAD", "program": "The DFT code, with UPET 0.3.1 and ASE 3.30 for the paths", "known_error": "For doubly charged ions in crystals without moments we have compared only four barriers with measurements, which plain r²SCAN missed by 0.1 to 0.3 eV, three of them too low."}, "notes": ["The barrier is the least energy, above the lowest form of one isolated vacancy, at which the hops that were found join into an endless path. The energy to make the vacancy, its binding to other defects, and zero-point motion are left out.", "The supercell has 56 atoms and repeats every 8.5 Å, with the crystal's lattice held. The vacancy is made by removing Zn²⁺, against a uniform background charge, so no polaron goes with it.", "The potential's own figures, the hops' lengths and the size corrections come from structures that the learned potential PET-MAD relaxed and DFT didn't. The potential was trained on r²SCAN, and has no notion of charge.", "Each energy has its own size correction, for the strain between the defect and its periodic copies, which the potential finds in a cell of 280 atoms.", "An element's sites are numbered in the order in which the structure lists them.", "The search follows a limited number of forms and hops, and can miss a lower path.", "Fixed settings of the search for hops, unless a run says otherwise: BFGS relaxes the defect's forms to 0.015 eV/Å or for 150 steps, whichever comes first. Each hop is first relaxed halfway along, in up to 5 of the roomiest ways past the atoms in between. Only hops that may bear on a barrier, and a few more, get a band, by one of those ways. Another way gets one only if its middle lies below that band's top, so a lower way can be missed. A band starts with 5 to 9 images between its ends, and has springs of 1 eV/Å² and the improved tangent. FIRE moves it to 0.3 eV/Å or for 25 steps, and then, with its top image climbing and looser limits for the others, to 0.04 eV/Å or for 80 steps. A band that passes a resting place is split there. A top image that hasn't settled is then moved on its own, by BFGS. A hop is given up if its ends relax to other places, if over 0.12 eV/Å is left on its top image, or if an atom jumps over 2.2 Å between images. In a larger cell BFGS relaxes each form and saddle to 0.01 eV/Å or for 110 steps, with a saddle kept from moving along its band. Any band still running 120 minutes into the search is stopped, and so is any relaxation at 180 minutes.", "Fixed settings of DFT's correction of a hop: it takes up to 10 quasi-Newton steps, which start from the potential's force constants and move no atom over 0.2 Å. They end once the next is predicted to change the energy by under 0.02 eV, or 0.06 after the last that is allowed, and that change is added. A saddle whose first forces reach 0.15 eV/Å (rms) is also tested by a step off it, if any step is left.", "The remaining notes are on the crystal's structure and ground state.", "The gap in r²SCAN is typically 20 to 30% too narrow, by our tests."], "structure": {"cell": {"a": 5.999, "c": 8.38}, "sites": [["Zn", "4a", 0, 0.2432, 0], ["Zn", "4c", 0.2534, 0.2534, 0.625], ["Ti", "4b", 0.5, 0.2376, 0], ["O", "8d", 0.0244, 0.2646, 0.2503], ["O", "8d", 0.265, 0.4844, 0.0168]], "relaxed_in": "r²SCAN", "starting_structure": "a measured one from the Crystallography Open Database"}, "values": {"barrier_eV": 0.18, "path_crosses_the_crystal": "along c", "hops_calculated_in_DFT": [{"between": "the split form on Zn1/Zn1 and Zn1", "length_Å": 1.65, "saddle_above_the_lowest_form_eV": 0.18}], "energy_above_the_lowest_form_eV": {"the split form on Zn1/Zn1": 0.0, "Zn1": 0.03}, "neighbours_of_the_moving_ion": {"at_the_limiting_saddle": "3 O at 1.89 Å", "nearest_other_atom_there": "O at 2.71 Å", "nearest_O_there_had_they_not_moved": "1.74 to 1.84 Å", "nearest_O_when_it_is_on_its_lattice_site": "6 at 2.06 to 2.15 Å"}, "size_correction_in_the_barrier_eV": -0.02, "by_the_learned_potential_alone": {"barrier_eV": 0.17, "energies_along_the_limiting_hop_without_size_correction_eV": [0.0, 0.06, 0.15, 0.19, 0.15, 0.07, 0.03], "limiting_hop_bows_by_Å": 0.0}}, "ground_state": {"method": "r²SCAN", "program": "dft", "energy_above_hull_meV_per_atom": 13, "magnetic_order": "none"}, "notes_on_the_results": {"notes": ["As the potential relaxes it, without DFT, the vacancy is split, with one Zn between two empty sites, Zn1 and Zn1, that lie 2.94 Å apart (that Zn has 4 O at 1.89 to 2.01 Å and 3 Zn at 2.73 to 3.14 Å). It is 0.02 eV higher at Zn1 and 0.89 eV higher at Zn2.", "On the potential's vacancy and saddle, r²SCAN found forces of 0.14 eV/Å (rms). Relaxing them in r²SCAN moved atoms by up to 0.05 Å. That took 1 step for the vacancy and 1 step for the saddle.", "Of 14 candidate hops, the potential has a finished band for 11. With no correction for the cell's size, it has the limiting hop's top at 0.19 eV. The lowest hops that this calculation left to the potential are one from Zn1 to Zn2, of 3.50 Å, with its top at 1.31 eV; one from the split form on Zn1/Zn1 to Zn2, in which 2 atoms move, but not in step, by 3.49 and 1.65 Å, at 1.47 eV; one from Zn1 to Zn2, of 3.49 Å, at 1.47 eV.", "Joining hops into one network in all three directions takes 1.72 eV, by a calculation that rests partly on structures which only the potential relaxed.", "In the supercell the potential has 0.19 eV for the saddle that limits its own easiest path, and on the same structures, with no atom moved, a second potential, PET-OMat, has 0.22 eV."]}, "run_times": {"this_property": ["The learned potential PET-MAD, relaxations and nudged elastic bands for a vacancy's hops, then single points of the smaller cell in PET-OMat (55 atoms, at least 11 paths, minima and saddles relaxed again with 279 atoms): 11 min on 16 vCPUs (AMD EPYC).", "The learned potential PET-MAD, finite-difference Hessian to precondition DFT's steps, 3 runs (55 atoms): 39 to 59 s each on 4 vCPUs (AMD EPYC), summing to 2.5 min.", "r²SCAN single point, 6 runs (55 atoms, 1 k-point, charged cell): 12 to 26 s each on 4 vCPUs, summing to 89 s.", "Together these used 3.3 vCPU-hours."]}}